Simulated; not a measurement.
{"formula": "Mg2OS", "space_group": "Pmmn", "property": "effective masses", "method": {"name": "r²SCAN without spin–orbit coupling or phonons, as the bare bands' conductivity masses, averaged over each edge's carriers at 300 K", "program": "The DFT code and BoltzTraP2 26.3.1", "known_error": "In our tests against HSE06 with spin–orbit coupling, r²SCAN's mean masses were 8% off for the electrons of 12 semiconductors and 13% off for the holes of nine, which were mostly too light."}, "notes": ["A carrier's mass is the harmonic mean over directions.", "The distance to the next band is the least at one k-point, among the states within 0.1 eV of the edge.", "Values are capped at 50 mₑ. A heavier mass is only rough, and the interpolation's noise can make it far too light.", "Coordinates of k are in the reciprocal axes of the conventional cell.", "The remaining notes are on the crystal's structure and ground state.", "The gap in r²SCAN is typically 20 to 30% too narrow, by our tests."], "values": {"electron_mass_mₑ": 0.47, "electron_masses_by_direction_mₑ": {"along b": 0.23, "along c": 0.86, "along a": 1.2}, "electron_density_of_states_mass_mₑ": 0.61, "effective_density_of_conduction_states_at_300_K_per_cm3": 1.2e+19, "conduction_bottom_at": "Γ", "distance_to_the_next_conduction_band_eV": 0.15, "hole_mass_mₑ": 0.8, "hole_masses_by_direction_mₑ": {"along a": 0.28, "along b": 6.0, "along c": "over 50"}, "hole_density_of_states_mass_mₑ": 3.5, "effective_density_of_valence_states_at_300_K_per_cm3": 1.6e+20, "valence_top_at": "zone-boundary point k = (0, 0, 0.5)", "distance_to_the_next_valence_band_eV": 0.36}, "structure": {"origin_choice": 2, "cell": {"a": 3.526, "b": 3.994, "c": 7.872}, "sites": [["Mg", "2a", 0.25, 0.25, 0.1596], ["Mg", "2b", 0.25, 0.75, 0.4419], ["O", "2a", 0.25, 0.25, 0.4185], ["S", "2a", 0.25, 0.25, 0.8363]], "relaxed_in": "r²SCAN", "starting_structure": "a calculated one from the Alexandria database"}, "ground_state": {"method": "r²SCAN", "program": "dft", "energy_above_hull_meV_per_atom": 68, "magnetic_order": "none"}, "notes_on_the_results": {"notes": ["The valence band comes within 0.02 eV of its top at Γ too.", "Holes, whose edge lies at the zone-boundary point k = (0, 0, 0.5): 0.28 mₑ along a, 6.05 along b and 99 along c, with a harmonic mean of 0.80. Their band comes within 0.02 eV of that edge at Γ, where the gap counts as direct. Their density-of-states mass, with all bands and valleys, is 3.46 mₑ. At the edge's own wavevector, the next band lies 0.70 eV lower. Among the states within 0.1 eV of the edge, that vertical distance falls to about 0.36 eV."]}, "run_times": {"this_property": ["r²SCAN single point with band energies, 4 runs (8 atoms, 80 k-points): from 8 s (bands at 92 k-points) to 10 s (bands at 249 k-points) on 4 vCPUs (AMD EPYC), summing to 35 s.", "r²SCAN single point with band energies, 2 runs (8 atoms, 80 k-points, bands at 320 k-points): 7 s each on 16 vCPUs (AMD EPYC).", "BoltzTraP2, band interpolation and Boltzmann transport (8 atoms, 4 bands, 686 irreducible k-points): 38 s on 4 vCPUs (AMD EPYC).", "Together these used 8.6 vCPU-minutes."]}}